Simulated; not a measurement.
{"material": "amorphous SiO₂/largely crystalline HfO₂ with an oxide layer of 50% Ba and 50% Yb", "family": "dipole layers between amorphous silica and largely crystalline hafnia", "design": {"dopant": "Ba", "codopant": "Yb", "share": 50}, "added_cations_1e14_per_cm2": {"Ba": 3.63, "Yb": 3.63}, "method": "Learned potentials made this structure. NEP89 quenched the two films, and PET-MAD relaxed them, and then, with every mass set to 25 u, melted the middle of the stack at 5000 K, held it at 3200 K for 4.5 ps, cooled it to 1400 K in 9 ps and then to 100 K, and relaxed it. r²SCAN in VASP at 420 eV (PAW, Γ point, dipole correction) then relaxed it for up to 12 steps, towards 0.12 eV/Å. Atoms tagged 0 stayed where the potentials put them, and those tagged 2 moved as one body. A threshold shift is the vacuum step of a blank, which is the same stack with a layer of HfO₂, less this stack's. The learned potential is poor for open 4f shells, so it melted Lu in place of Yb, and only the DFT relaxation tells the two apart. There Yb is trivalent, with its 4f electrons held in the core, so their levels are left out of the gap. Our DFT code has no PAW file of Eu, Gd or Yb with 4f in the core, so VASP calculated these cells. The undoped ones are our DFT code's.", "check_against_measurements": "This method missed its check: for six elements, differences between mean shifts were 0.32 V off, where 0.25 was allowed and predicting no change gives 0.44. That supports a large change's direction, and not its size. The other quantities are unchecked. No measured shift was compared for Ba. No measured shift was compared for Yb.", "limits": "There is no silicon channel, gate metal or fixed charge, and the layer was put at the interface by hand. The potentials have no explicit long-range electrostatics. PET-MAD's energies favour large dipoles more than r²SCAN's do, so it probably exaggerates differences between layers. The slab's free faces can set its gap. The melt's height is fixed by an assumed volume for each oxide, which the added thickness mostly repeats.", "note": "This is one small glass. Its step scatters from glass to glass by 0.6 to 1.2 V, depending on the layer, so only the mean of many is a prediction. A state's shares are of its weight inside VASP's PAW spheres, and another division would give other shares.", "zero_of_the_shifts": "The blank only adds HfO₂ to HfO₂, which should shift nothing, yet its vacuum step lies 0.26 ± 0.05 V from that of the stack with no layer, for an unknown cause. So the zero of these shifts is unsure by about that much, and those from the blank were mostly more negative than the measured ones.", "threshold_shift_of_all_cells_V": {"mean": -0.922, "standard_error": 0.08, "cells": 127, "mean_from_the_stack_with_no_layer": -0.654}, "r2SCAN": {"vacuum_step_hafnia_less_silica_eV": 0.519, "slab_gap_eV": 3.091, "highest_filled_state_shares": {"O": 0.94, "Si": 0.0, "Hf": 0.06, "Yb": 0.01, "Ba": 0.0}, "lowest_empty_state_shares": {"O": 0.51, "Si": 0.48, "Hf": 0.0, "Yb": 0.01, "Ba": 0.01}, "threshold_shift_V": -2.36, "largest_force_left_eV_per_angstrom": 0.383, "dopants": {"Ba": {"effective_coordination_number": 5.34, "oxygen_bond_angstrom": 2.729, "share_of_its_oxygens_on_Si": 0.76, "share_of_its_oxygens_on_Hf": 0.29}, "Yb": {"effective_coordination_number": 5.12, "oxygen_bond_angstrom": 2.215, "share_of_its_oxygens_on_Si": 0.47, "share_of_its_oxygens_on_Hf": 0.4}}, "Si_O_Si_bridges": 42, "oxygens_on_one_Si": 12, "O_O_bonds": 0}, "structure_from_the_learned_potentials": {"cell_angstrom": [10.5, 10.5, 30.0], "elements": "O Si O Si O O Si Si O Si O Si O O O O Si O O O O Si Si O O O Si O O O O O Si O O O O Si O O O O Si O O Si Si Si O O O Si O O Si O O O O O O Si Si O O O O O Si Si Si Si O Hf O O Hf O O O Hf Hf O O O Hf O Hf O Hf O O Hf O O O O Hf O O O O O Hf Hf O O Hf Hf O O Hf Hf O Hf O O Hf O O O O O O O O Hf O Hf O Hf O O O O O O Hf O O O Hf Hf Hf O Yb O O O O O Yb O Ba Ba O Yb O Yb Ba Ba O", "tags": "001110000111110001010111100110010101011101101011111100110110000000000011112222222112121111212222121111112121222222222121111222211122121211112111111111111111111111", "positions_angstrom": [[10.264, 2.8, 5.667], [2.263, 7.018, 7.211], [0.78, 4.465, 13.584], [7.252, 1.346, 17.136], [4.33, 7.336, 10.743], [3.798, 2.827, 8.456], [10.419, 5.594, 7.707], [8.931, 3.667, 6.176], [3.517, 6.931, 6.208], [4.564, 7.438, 12.41], [6.113, 2.279, 9.467], [4.736, 3.236, 9.701], [7.995, 4.302, 17.018], [6.518, 0.115, 10.951], [2.628, 7.058, 8.792], [5.298, 7.05, 8.032], [6.586, 6.3, 8.624], [0.406, 10.123, 13.013], [7.691, 7.498, 8.689], [8.739, 4.469, 12.308], [1.378, 5.684, 7.028], [0.549, 1.021, 12.266], [5.962, 10.343, 12.492], [7.04, 5.384, 10.043], [0.051, 0.78, 10.691], [4.754, 1.205, 6.515], [3.985, 2.627, 6.852], [8.801, 3.25, 10.141], [2.115, 1.481, 12.148], [5.816, 10.239, 8.485], [1.142, 0.468, 6.297], [5.448, 8.778, 12.591], [9.658, 3.0, 8.737], [4.628, 0.814, 12.721], [2.437, 2.69, 6.303], [3.532, 3.167, 13.67], [10.167, 6.987, 8.483], [8.445, 4.811, 10.736], [4.519, 4.911, 9.567], [7.115, 0.076, 13.525], [7.506, 3.908, 5.389], [9.54, 8.886, 10.086], [6.736, 0.712, 9.481], [3.308, 9.922, 7.607], [10.121, 2.194, 12.907], [5.055, 7.336, 6.445], [9.963, 10.371, 9.512], [9.065, 7.428, 9.544], [9.208, 6.323, 10.715], [8.756, 1.845, 16.478], [8.454, 0.532, 9.09], [9.852, 3.77, 13.316], [1.452, 8.335, 6.703], [1.031, 9.946, 8.704], [3.472, 6.147, 9.978], [4.131, 2.861, 11.142], [5.306, 8.948, 6.221], [2.347, 5.681, 11.01], [5.017, 6.0, 12.988], [5.923, 6.235, 5.579], [10.247, 4.506, 8.889], [1.723, 9.815, 7.282], [6.281, 4.722, 6.151], [6.855, 5.044, 7.64], [4.933, 3.802, 6.223], [8.547, 2.899, 7.558], [9.44, 5.187, 6.486], [0.447, 2.175, 8.152], [0.943, 2.064, 6.582], [4.836, 10.209, 7.18], [3.608, 2.053, 12.477], [9.149, 3.464, 16.282], [2.34, 1.488, 16.038], [0.539, 9.272, 19.129], [0.6, 6.392, 24.547], [0.595, 8.834, 24.609], [9.35, 2.446, 24.186], [2.346, 6.441, 22.588], [4.096, 6.391, 24.546], [2.347, 1.194, 22.604], [2.346, 7.687, 24.178], [3.903, 4.151, 18.965], [7.597, 2.676, 20.763], [9.346, 9.166, 22.795], [7.475, 7.824, 20.725], [5.849, 2.446, 24.186], [0.629, 2.644, 20.867], [5.964, 1.454, 20.463], [9.405, 5.447, 19.05], [2.319, 6.731, 20.468], [5.844, 6.445, 22.588], [5.799, 5.048, 18.946], [0.599, 5.028, 23.07], [2.347, 3.912, 22.789], [7.598, 8.834, 24.611], [0.597, 3.59, 24.605], [7.619, 0.062, 20.779], [9.347, 7.69, 24.179], [6.045, 1.623, 16.098], [4.082, 7.78, 20.681], [2.255, 5.374, 18.876], [2.299, 8.104, 18.858], [4.004, 0.075, 20.954], [9.252, 6.833, 20.498], [4.097, 10.28, 23.087], [0.705, 0.039, 20.953], [9.35, 6.442, 22.592], [0.562, 4.13, 19.389], [7.598, 10.282, 23.089], [5.849, 3.916, 22.791], [7.598, 1.148, 24.563], [2.348, 2.443, 24.187], [0.597, 10.28, 23.087], [9.351, 3.912, 22.787], [7.6, 5.028, 23.068], [0.6, 1.146, 24.563], [4.095, 8.832, 24.607], [9.409, 1.542, 20.531], [4.098, 1.146, 24.562], [9.465, 2.945, 18.996], [2.332, 0.256, 18.858], [7.574, 5.326, 20.886], [0.576, 9.639, 17.058], [5.848, 9.17, 22.799], [7.601, 3.591, 24.601], [5.848, 1.198, 22.604], [5.846, 7.688, 24.178], [0.243, 3.526, 16.672], [7.403, 9.271, 19.146], [6.863, 2.243, 18.469], [4.097, 5.028, 23.07], [2.346, 9.166, 22.796], [9.806, 0.436, 18.94], [9.348, 1.192, 22.606], [9.201, 8.309, 18.953], [7.595, 6.393, 24.541], [0.55, 7.809, 20.657], [2.341, 1.435, 20.497], [0.666, 5.316, 20.989], [4.046, 9.517, 17.142], [4.096, 3.589, 24.603], [7.737, 4.104, 19.163], [4.044, 9.239, 19.174], [5.797, 6.602, 20.436], [3.066, 7.624, 13.082], [2.242, 3.616, 15.684], [2.984, 5.518, 15.232], [4.03, 3.501, 17.061], [5.81, 8.032, 18.871], [4.25, 2.542, 20.132], [5.586, 0.15, 18.983], [4.167, 1.11, 17.025], [4.023, 5.265, 20.87], [8.987, 10.031, 14.882], [5.808, 4.3, 15.203], [7.594, 10.268, 17.334], [0.735, 1.257, 17.428], [8.95, 3.753, 14.688], [2.84, 5.29, 13.132], [2.477, 8.053, 15.957], [1.56, 8.421, 11.264], [2.032, 2.791, 18.799]]}, "structure_after_r2SCAN": {"cell_angstrom": [10.5, 10.5, 30.0], "elements": "O Si O Si O O Si Si O Si O Si O O O O Si O O O O Si Si O O O Si O O O O O Si O O O O Si O O O O Si O O Si Si Si O O O Si O O Si O O O O O O Si Si O O O O O Si Si Si Si O Hf O O Hf O O O Hf Hf O O O Hf O Hf O Hf O O Hf O O O O Hf O O O O O Hf Hf O O Hf Hf O O Hf Hf O Hf O O Hf O O O O O O O O Hf O Hf O Hf O O O O O O Hf O O O Hf Hf Hf O Yb O O O O O Yb O Ba Ba O Yb O Yb Ba Ba O", "tags": "001110000111110001010111100110010101011101101011111100110110000000000011112222222112121111212222121111112121222222222121111222211122121211112111111111111111111111", "positions_angstrom": [[10.264, 2.8, 5.667], [2.263, 7.018, 7.211], [0.76, 4.474, 13.599], [7.088, 1.237, 16.878], [4.343, 7.325, 10.719], [3.798, 2.827, 8.456], [10.419, 5.594, 7.707], [8.931, 3.667, 6.176], [3.517, 6.931, 6.208], [4.583, 7.414, 12.394], [6.118, 2.279, 9.439], [4.743, 3.226, 9.7], [7.789, 4.191, 16.847], [6.494, 0.099, 10.93], [2.628, 7.058, 8.792], [5.298, 7.05, 8.032], [6.586, 6.3, 8.624], [0.397, 10.104, 13.039], [7.691, 7.498, 8.689], [8.756, 4.484, 12.265], [1.378, 5.684, 7.028], [0.548, 0.995, 12.281], [5.978, 10.326, 12.487], [7.031, 5.38, 10.029], [0.072, 0.755, 10.696], [4.754, 1.205, 6.515], [3.985, 2.627, 6.852], [8.783, 3.248, 10.119], [2.128, 1.398, 12.111], [5.816, 10.239, 8.485], [1.142, 0.468, 6.297], [5.471, 8.754, 12.574], [9.658, 3.0, 8.737], [4.624, 0.772, 12.702], [2.437, 2.69, 6.303], [3.474, 3.146, 13.614], [10.167, 6.987, 8.483], [8.443, 4.814, 10.712], [4.526, 4.902, 9.566], [7.165, 0.082, 13.474], [7.506, 3.908, 5.389], [9.547, 8.884, 10.089], [6.738, 0.716, 9.482], [3.308, 9.922, 7.607], [10.158, 2.229, 12.825], [5.055, 7.336, 6.445], [9.955, 10.368, 9.527], [9.068, 7.435, 9.545], [9.198, 6.324, 10.703], [8.603, 1.733, 16.262], [8.46, 0.544, 9.092], [9.842, 3.77, 13.277], [1.452, 8.335, 6.703], [1.031, 9.946, 8.704], [3.473, 6.139, 9.972], [4.133, 2.821, 11.123], [5.306, 8.948, 6.221], [2.332, 5.666, 10.974], [5.018, 5.96, 12.934], [5.923, 6.235, 5.579], [10.247, 4.506, 8.889], [1.723, 9.815, 7.282], [6.281, 4.722, 6.151], [6.855, 5.044, 7.64], [4.933, 3.802, 6.223], [8.547, 2.899, 7.558], [9.44, 5.187, 6.486], [0.447, 2.175, 8.152], [0.943, 2.064, 6.582], [4.836, 10.209, 7.18], [3.604, 2.009, 12.455], [8.982, 3.362, 16.165], [2.157, 1.475, 15.837], [0.284, 9.175, 18.898], [0.353, 6.302, 24.274], [0.348, 8.744, 24.335], [9.102, 2.356, 23.912], [2.098, 6.351, 22.315], [3.848, 6.301, 24.272], [2.1, 1.104, 22.331], [2.098, 7.597, 23.904], [3.658, 4.028, 18.782], [7.342, 2.593, 20.537], [9.099, 9.076, 22.522], [7.214, 7.731, 20.459], [5.601, 2.356, 23.913], [0.39, 2.532, 20.596], [5.749, 1.353, 20.225], [9.16, 5.347, 18.824], [2.061, 6.63, 20.206], [5.596, 6.355, 22.314], [5.564, 4.928, 18.706], [0.352, 4.938, 22.797], [2.099, 3.822, 22.515], [7.35, 8.744, 24.337], [0.35, 3.5, 24.331], [7.398, -0.028, 20.523], [9.099, 7.6, 23.905], [5.878, 1.548, 15.854], [3.832, 7.663, 20.415], [2.02, 5.267, 18.623], [2.052, 8.019, 18.616], [3.732, -0.048, 20.692], [9.001, 6.743, 20.242], [3.85, 10.19, 22.813], [0.457, -0.065, 20.698], [9.102, 6.352, 22.318], [0.321, 4.016, 19.134], [7.351, 10.192, 22.815], [5.601, 3.826, 22.518], [7.351, 1.058, 24.29], [2.1, 2.353, 23.913], [0.35, 10.19, 22.814], [9.103, 3.822, 22.513], [7.353, 4.938, 22.794], [0.353, 1.056, 24.29], [3.848, 8.742, 24.333], [9.17, 1.442, 20.277], [3.851, 1.056, 24.288], [9.206, 2.855, 18.785], [2.083, 0.156, 18.614], [7.327, 5.248, 20.636], [0.332, 9.542, 16.818], [5.601, 9.08, 22.525], [7.353, 3.501, 24.328], [5.6, 1.108, 22.331], [5.599, 7.598, 23.904], [0.062, 3.468, 16.616], [7.133, 9.158, 18.918], [6.68, 2.094, 18.238], [3.849, 4.938, 22.796], [2.099, 9.076, 22.522], [9.598, 0.357, 18.687], [9.101, 1.102, 22.332], [8.95, 8.222, 18.704], [7.348, 6.303, 24.268], [0.301, 7.707, 20.395], [2.102, 1.328, 20.249], [0.435, 5.218, 20.72], [3.832, 9.445, 16.927], [3.849, 3.499, 24.329], [7.499, 4.001, 18.959], [3.796, 9.145, 18.95], [5.548, 6.502, 20.175], [3.073, 7.594, 13.036], [2.084, 3.601, 15.627], [2.951, 5.468, 15.15], [3.87, 3.365, 16.908], [5.55, 7.913, 18.612], [4.032, 2.416, 19.902], [5.378, 0.018, 18.772], [4.007, 1.03, 16.779], [3.78, 5.162, 20.612], [8.882, 9.576, 14.879], [5.649, 4.313, 15.2], [7.381, 10.15, 17.095], [0.567, 1.138, 17.211], [8.886, 3.728, 14.589], [2.819, 5.257, 13.078], [2.251, 8.007, 15.788], [1.663, 8.551, 11.251], [1.832, 2.701, 18.582]]}, "run_times": ["melt and quench of 2 cells with the learned potential PET-MAD, 64 runs (162 atoms): 2,030 to 5,521 s each on 4 vCPUs (AMD EPYC, Intel Xeon).", "r²SCAN relaxation in VASP, 128 runs (162 atoms): 865 to 6,816 s each on 16 vCPUs (AMD EPYC, Intel Xeon).", "HSE06 single point in VASP, 4 runs (162 atoms): 1,138 to 2,024 s each on 16 vCPUs (AMD EPYC, Intel Xeon)."]}